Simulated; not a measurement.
{"formula": "AgPF6", "space_group": "Fm-3m", "property": "dielectric response", "method": {"name": "r²SCAN perturbation theory, at 0 K", "program": "dft"}, "notes": ["The indices and the reflectance, at normal incidence, hold well below the gap and above the vibrations, and the polarisability is by Clausius and Mossotti's relation.", "Tensors have x along a and y in the plane of a and b, and a Born tensor is that of the atom at its site's listed position, with a row for each direction of the field.", "The listed frequencies are harmonic, at Γ and transverse, with each degenerate set given once, and a negative one is imaginary. Stability away from Γ wasn't calculated.", "The remaining notes are on the crystal's structure and ground state.", "r²SCAN puts Cu's and Ag's filled d levels too high, so such a compound's gap is typically 1 to 2 eV too narrow, and can close."], "caution": "Some of these results are doubtful; see the notes after them.", "values": {"static_permittivity": null, "electronic_permittivity": 1.83, "ionic_permittivity": null, "refractive_index": 1.35, "principal_refractive_indices": [1.354, 1.354, 1.354], "birefringence": 0.0, "reflectance_below_the_gap": 0.023, "electronic_polarisability_Å3_per_formula_unit": 7.0, "static_permittivity_tensor": null, "electronic_permittivity_tensor": [[1.83, 0, 0], [0, 1.83, 0], [0, 0, 1.83]], "born_charges_e": [{"site": "Ag", "mean": 1.36}, {"site": "P", "mean": 4.15}, {"site": "F", "mean": -0.92, "tensor": [[-1.58, 0, 0], [0, -0.59, 0], [0, 0, -0.59]]}], "infrared_active_frequencies_cm-1": [103, 543, 795], "permittivity_that_each_adds": null, "other_optical_frequencies_cm-1": [-51, 291, 449, 533, 736], "highest_polar_longitudinal_frequency_cm-1": 894}, "structure": {"cell": {"a": 8.142}, "sites": [["Ag", "4a", 0, 0, 0], ["P", "4b", 0.5, 0.5, 0.5], ["F", "24e", 0.3014, 0, 0]], "relaxed_in": "r²SCAN", "starting_structure": "a calculated one from the Materials Project"}, "ground_state": {"method": "r²SCAN", "program": "dft", "energy_above_hull_meV_per_atom": 34, "magnetic_order": "none"}, "notes_on_the_results": {"notes": ["The static permittivity is too unsure to count as a result. A vibration at Γ is imaginary, at 51i cm⁻¹, so in r²SCAN the crystal would distort, unless zero-point motion or heat holds it. The ions' response holds only at a minimum. Moving the atoms along the vibration at 51i cm⁻¹ would lower the space group to I4/m, R-3 or C2/m, or further, depending on how its components are combined. As calculated, the static permittivity would be 3.89.", "The lowest optical vibration's kinetic energy is 100% F, and the highest one's 59% P and 41% F.", "The structure's symmetry forbids piezoelectricity.", "The remaining notes are on the crystal's structure and ground state.", "The crystal lies 34 meV per atom above another structure of this formula, one from Alexandria in space group R-3."], "on_the_method": {"known_error": "In our tests against measurements, in r²SCAN, electronic permittivities under 5, in transition metals' compounds, were typically 10% off (4 crystals)."}}, "run_times": {"this_property": ["r²SCAN DFPT Γ-point phonons, permittivity and Born charges with their ground state (8 atoms, 4×4×4 k-mesh, further k-points of its own for the field's response): 26 s on 4 vCPUs (AMD EPYC)."]}}